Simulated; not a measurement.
{"formula": "ZnTa2O6", "space_group": "Pbcn", "property": "band gap", "method": {"name": "HSE06, without phonons or spin–orbit coupling, but for the values that name the coupling", "program": "dft", "known_error": "In our tests on 35 oxides of early transition metals to which it gave over 4 eV, HSE06's gap was always wider than the measured one, mostly an edge of absorption, by 1.0 eV on average."}, "notes": ["HSE06's band edges were sought on its k-mesh, at points where the ground state's bands lie at or near their edges, and where its own levels pointed to a narrower gap. So a place that symmetry doesn't fix is usually taken from those bands, and is only rough.", "The change that spin–orbit coupling makes to the gap is from HSE06 made self-consistent with it.", "Coordinates of k are in the reciprocal axes of the conventional cell."], "structure": {"cell": {"a": 4.707, "b": 17.119, "c": 5.059}, "sites": [["Zn", "4c", 0, 0.1022, 0.25], ["Ta", "4c", 0, 0.444, 0.25], ["Ta", "4c", 0, 0.7802, 0.25], ["O", "8d", 0.2188, 0.4646, 0.5719], ["O", "8d", 0.2299, 0.1286, 0.5987], ["O", "8d", 0.239, 0.2106, 0.0738]], "relaxed_in": "r²SCAN", "starting_structure": "a measured one from the Crystallography Open Database"}, "values": {"band_gap_eV": 4.69, "gap_type": "indirect", "valence_top_at": "near k = (0, 0, 0.15)", "conduction_bottom_at": "near k = (0, 0, 0.33)", "least_direct_gap_eV": 4.73, "least_direct_gap_at": "near k = (0, 0, 0.21)", "band_gap_with_spin_orbit_eV": 4.61, "least_direct_gap_with_spin_orbit_eV": 4.67}, "measured": ["Measured: band gap 4.36 eV."], "ground_state": {"method": "r²SCAN", "program": "dft", "energy_above_hull_meV_per_atom": 0, "band_gap_eV": 3.53, "band_gap_with_spin_orbit_eV": 3.44, "magnetic_order": "none"}, "notes_on_the_results": {"notes": ["At their nearest, the two edges' k-points lie 0.23 Å⁻¹ apart."]}, "run_times": {"this_property": ["HSE06 single point with band energies, 2 runs (36 atoms): 2.1 min (12 k-points, bands at 3 k-points) and 2.1 min (18 k-points, bands at 5 k-points) on 16 vCPUs.", "HSE06+SOC single point with band energies (36 atoms, 12 k-points, bands at 3 k-points): 14 min on 8 vCPUs (AMD EPYC).", "Together these used 2.9 vCPU-hours."]}}